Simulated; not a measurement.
{"material": "amorphous SiO₂/largely crystalline HfO₂ with an oxide layer of 50% Mg and 50% Nb, at 10.9×10¹⁴ cations/cm²", "family": "thinner and thicker dipole layers between amorphous silica and largely crystalline hafnia", "design": {"dopant": "Mg", "codopant": "Nb", "share": 50, "cations": 12}, "added_cations_1e14_per_cm2": {"Mg": 5.44, "Nb": 5.44}, "method": "Learned potentials made this structure. NEP89 quenched the two films, and PET-MAD relaxed them, and then, with every mass set to 25 u, melted the middle of the stack at 5000 K, held it at 3200 K for 4.5 ps, cooled it to 1400 K in 9 ps and then to 100 K, and relaxed it. r²SCAN at 500 eV (PAW, Γ point, dipole correction) then relaxed it for up to 12 steps, towards 0.12 eV/Å. Atoms tagged 0 stayed where the potentials put them, and those tagged 2 moved as one body. The undoped stacks' and crystalline oxides' values were calculated beforehand in the DFT code, with the same PAW files. A threshold shift is the vacuum step of a blank, which is the same stack with a layer of HfO₂, less this stack's. The blank's layer has as many cations as this one. What HSE06 adds to the blank is taken from a blank with eight. No cell was tested for whether bonds still join the silica to the hafnia.", "check_against_measurements": "At this dose the method failed its check. With La, Al and Y, mean shifts from the blank were 0.37 V off, where predicting no shift gives 0.29, though the three came out in the measured order. From the stack with no layer, which wasn't the check's zero, they were 0.20 V off. The measured values were interpolated or scaled from other doses, and the other elements and quantities are unchecked at this one. Measured with Mg alone, in other stacks: −0.2 V (Ritzenthaler et al., ICICDT 2015) and −0.5 V (Sato et al., VLSI Symposium 2008), both at unknown doses. No measured shift was compared for Nb.", "limits": "There is no silicon channel, gate metal or fixed charge, and the layer was put at the interface by hand. The potentials have no explicit long-range electrostatics. PET-MAD's energies favour large dipoles more than r²SCAN's do, so it probably exaggerates differences between layers. The slab's free faces can set its gap. The melt's height is fixed by an assumed volume for each oxide, which the added thickness mostly repeats.", "note": "This is one small glass. Its step scatters from glass to glass by 0.6 to 1.2 V, depending on the layer, so only the mean of many is a prediction. A state's shares are as the DFT code divides it among the atoms, and another division would give other shares.", "zero_of_the_shifts": "The blank only adds HfO₂ to HfO₂, which should shift nothing, yet its vacuum step lies 0.41 ± 0.05 V from that of the stack with no layer, for an unknown cause. So the zero of these shifts is unsure by about that much, and those from the blank were mostly more negative than the measured ones. This layer's mean shift is negative from the blank and positive from the stack with no layer, so the calculation doesn't show which way it moves a threshold.", "threshold_shift_of_all_cells_V": {"mean": -0.16, "standard_error": 0.075, "cells": 128, "mean_from_the_stack_with_no_layer": 0.25}, "r2SCAN": {"vacuum_step_hafnia_less_silica_eV": -2.012, "slab_gap_eV": 3.052, "highest_filled_state_shares": {"O": 0.94, "Si": 0.04, "Hf": 0.0, "Mg": 0.02, "Nb": 0.0}, "lowest_empty_state_shares": {"O": 0.32, "Si": 0.0, "Hf": 0.05, "Mg": 0.0, "Nb": 0.63}, "threshold_shift_V": 0.34, "largest_force_left_eV_per_angstrom": 0.112, "dopants": {"Mg": {"effective_coordination_number": 4.27, "oxygen_bond_angstrom": 1.981, "share_of_its_oxygens_on_Si": 0.45, "share_of_its_oxygens_on_Hf": 0.15}, "Nb": {"effective_coordination_number": 4.45, "oxygen_bond_angstrom": 1.906, "share_of_its_oxygens_on_Si": 0.14, "share_of_its_oxygens_on_Hf": 0.36}}, "Si_O_Si_bridges": 42, "oxygens_on_one_Si": 12, "O_O_bonds": 0}, "structure_from_the_learned_potentials": {"cell_angstrom": [10.5, 10.5, 30.0], "elements": "O O O O O Si Si O Si Si Si Si O O O O O O Si O O O Si O Si Si O Si Si O O O O O O Si O O O O Si O O O O Si Si Si O O O Si Si Si O O O O O O O Si O O O Si O O Si Si O O Hf O O O Hf Hf O O O O Hf O O Hf O O Hf O Hf O O O Hf O O O O O Hf Hf O O O O O O O Hf O O O O O O O Hf Hf Hf Hf O O O O O Hf O O Hf Hf O O Hf Hf O O Hf Hf O Hf Hf O O Mg O O O O O O Nb O O Nb Nb O O O O Mg O Mg Nb O Mg Nb O O O O O Nb O Mg Mg O", "tags": "000111011101001011000011101100111010001100010100101011000010011110001111122112112121112111222211122221122222211211121122211122222212112112111221111111111111111111111111111111111", "positions_angstrom": [[0.65, 7.372, 8.59], [7.923, 1.244, 8.819], [8.606, 9.774, 5.806], [0.624, 7.555, 14.886], [3.058, 10.376, 10.669], [7.8, 6.85, 9.986], [7.054, 9.508, 6.248], [6.626, 7.173, 10.987], [8.068, 2.824, 9.199], [5.43, 3.417, 11.016], [3.577, 5.791, 7.181], [4.449, 9.275, 13.681], [9.646, 9.429, 8.113], [1.666, 3.479, 5.254], [8.955, 7.995, 10.101], [0.365, 2.667, 7.352], [0.1, 4.617, 12.073], [5.723, 8.449, 14.189], [6.63, 6.561, 6.984], [2.725, 1.775, 6.875], [2.504, 6.864, 6.582], [7.392, 6.573, 8.428], [8.224, 7.251, 18.128], [1.798, 3.204, 13.556], [6.924, 4.412, 13.455], [6.426, 0.661, 8.556], [5.61, 0.28, 9.897], [9.203, 4.335, 11.314], [10.016, 9.482, 6.545], [9.395, 3.806, 5.481], [9.282, 3.093, 10.251], [8.658, 5.536, 10.432], [4.872, 10.209, 12.433], [0.58, 0.2, 6.362], [1.809, 5.821, 16.451], [1.262, 1.297, 7.365], [8.175, 3.65, 7.794], [7.003, 2.709, 5.555], [6.725, 3.11, 10.1], [4.756, 4.64, 10.208], [0.353, 3.848, 6.205], [1.536, 0.612, 8.794], [5.041, 6.431, 7.272], [4.474, 2.117, 11.22], [3.737, 4.37, 6.435], [2.492, 7.107, 12.288], [5.783, 1.675, 5.864], [3.136, 2.977, 5.87], [6.758, 5.929, 13.954], [4.432, 2.27, 5.137], [9.22, 4.778, 16.108], [7.929, 3.869, 6.208], [3.292, 5.284, 10.156], [1.482, 0.258, 10.387], [6.676, 9.743, 7.821], [6.801, 7.912, 6.079], [5.627, 1.62, 7.498], [6.175, 0.134, 5.422], [2.272, 5.738, 13.185], [0.434, 5.36, 6.822], [0.163, 8.031, 6.129], [10.234, 8.527, 9.306], [0.574, 9.407, 10.35], [5.687, 3.919, 12.537], [3.353, 8.018, 13.343], [0.928, 6.899, 7.035], [2.892, 5.455, 8.612], [7.207, 5.324, 6.097], [4.487, 0.5, 11.038], [1.64, 4.366, 12.464], [2.367, 4.266, 11.017], [3.205, 6.748, 10.903], [10.262, 2.462, 19.538], [1.576, 0.18, 22.85], [10.32, 8.286, 24.86], [6.76, 6.431, 21.27], [6.903, 9.7, 17.844], [3.323, 1.597, 23.334], [3.555, 0.892, 17.682], [10.339, 1.296, 21.229], [6.824, 0.227, 24.805], [3.537, 10.061, 14.774], [10.321, 6.845, 23.337], [1.799, 9.011, 19.215], [8.561, 10.259, 16.627], [8.401, 5.102, 20.714], [5.071, 7.96, 23.047], [3.484, 9.308, 20.973], [1.684, 10.438, 20.748], [3.192, 3.548, 17.108], [5.072, 9.433, 24.435], [8.583, 5.432, 22.851], [3.322, 0.228, 24.806], [8.569, 7.958, 23.049], [3.08, 2.512, 19.32], [1.441, 1.202, 19.212], [3.378, 4.077, 20.679], [6.818, 8.286, 24.863], [5.072, 2.711, 23.043], [6.824, 5.476, 24.806], [5.072, 4.183, 24.434], [1.522, 5.093, 20.695], [4.626, 2.314, 15.353], [10.325, 5.477, 24.81], [3.322, 5.478, 24.808], [3.323, 8.288, 24.861], [8.583, 0.18, 22.851], [1.574, 5.43, 22.851], [10.324, 0.226, 24.808], [0.187, 7.833, 19.403], [1.766, 6.469, 19.158], [8.573, 2.709, 23.048], [3.443, 6.661, 21.185], [10.398, 9.265, 20.834], [8.577, 0.964, 19.294], [1.572, 7.958, 23.05], [6.918, 9.246, 21.155], [3.491, 7.894, 19.489], [3.321, 6.848, 23.336], [6.82, 6.847, 23.337], [1.573, 9.433, 24.436], [3.107, 8.406, 16.837], [10.284, 4.039, 20.982], [9.92, 2.109, 17.282], [5.077, 0.184, 22.85], [10.324, 3.036, 24.858], [8.573, 9.432, 24.436], [6.821, 3.037, 24.859], [1.575, 2.708, 23.046], [1.575, 4.182, 24.435], [8.604, 10.219, 20.848], [3.325, 3.036, 24.86], [6.798, 1.334, 21.238], [5.102, 5.33, 20.77], [6.822, 1.599, 23.335], [10.275, 6.567, 20.941], [5.98, 0.615, 18.959], [8.576, 4.182, 24.435], [5.319, 10.23, 20.753], [3.352, 1.355, 21.004], [6.955, 2.404, 19.496], [10.324, 1.595, 23.334], [5.074, 5.433, 22.849], [6.614, 3.971, 20.774], [6.876, 7.545, 12.803], [7.092, 2.469, 17.231], [5.835, 0.052, 16.41], [8.471, 8.642, 19.038], [10.439, 10.269, 14.15], [0.953, 1.189, 11.551], [9.528, 2.06, 14.787], [10.384, 8.509, 13.497], [0.801, 9.79, 16.922], [1.039, 7.78, 12.158], [3.354, 5.356, 17.324], [2.648, 10.19, 16.496], [5.236, 8.79, 19.035], [8.234, 4.072, 12.575], [7.111, 3.491, 14.789], [4.374, 6.032, 15.943], [2.66, 7.161, 15.212], [4.42, 6.013, 18.843], [2.734, 2.791, 15.217], [8.527, 3.141, 15.997], [8.584, 3.574, 19.263], [6.062, 6.968, 15.474], [10.132, 0.578, 16.138], [8.689, 8.036, 13.337], [1.623, 1.216, 15.562], [5.044, 2.9, 18.72], [7.875, 5.986, 18.984], [1.423, 3.717, 19.134], [5.26, 1.766, 16.917], [9.789, 7.127, 17.664], [0.616, 1.564, 13.387], [10.472, 6.208, 16.15], [7.116, 7.704, 17.026]]}, "structure_after_r2SCAN": {"cell_angstrom": [10.5, 10.5, 30.0], "elements": "O O O O O Si Si O Si Si Si Si O O O O O O Si O O O Si O Si Si O Si Si O O O O O O Si O O O O Si O O O O Si Si Si O O O Si Si Si O O O O O O O Si O O O Si O O Si Si O O Hf O O O Hf Hf O O O O Hf O O Hf O O Hf O Hf O O O Hf O O O O O Hf Hf O O O O O O O Hf O O O O O O O Hf Hf Hf Hf O O O O O Hf O O Hf Hf O O Hf Hf O O Hf Hf O Hf Hf O O Mg O O O O O O Nb O O Nb Nb O O O O Mg O Mg Nb O Mg Nb O O O O O Nb O Mg Mg O", "tags": "000111011101001011000011101100111010001100010100101011000010011110001111122112112121112111222211122221122222211211121122211122222212112112111221111111111111111111111111111111111", "positions_angstrom": [[0.65, 7.372, 8.59], [7.923, 1.244, 8.819], [8.606, 9.774, 5.806], [0.732, 7.488, 14.513], [3.048, 10.365, 10.716], [7.845, 6.803, 9.97], [7.054, 9.508, 6.248], [6.667, 7.041, 10.984], [8.131, 2.808, 9.184], [5.506, 3.347, 10.986], [3.577, 5.791, 7.181], [4.526, 9.169, 13.592], [9.646, 9.429, 8.113], [1.666, 3.479, 5.254], [8.96, 7.993, 10.102], [0.365, 2.667, 7.352], [0.204, 4.592, 12.025], [5.753, 8.285, 14.11], [6.63, 6.561, 6.984], [2.725, 1.775, 6.875], [2.504, 6.864, 6.582], [7.392, 6.573, 8.428], [8.404, 7.108, 17.821], [1.88, 3.153, 13.502], [7.031, 4.335, 13.36], [6.426, 0.661, 8.556], [5.588, 0.252, 9.863], [9.322, 4.31, 11.231], [10.016, 9.482, 6.545], [9.395, 3.806, 5.481], [9.402, 3.084, 10.159], [8.783, 5.524, 10.363], [4.979, 10.105, 12.36], [0.58, 0.2, 6.362], [1.797, 5.589, 16.095], [1.262, 1.297, 7.365], [8.175, 3.65, 7.794], [7.003, 2.709, 5.555], [6.85, 3.047, 10.169], [4.823, 4.427, 10.004], [0.353, 3.848, 6.205], [1.536, 0.612, 8.794], [5.041, 6.431, 7.272], [4.56, 2.057, 11.29], [3.737, 4.37, 6.435], [2.645, 7.002, 12.13], [5.783, 1.675, 5.864], [3.136, 2.977, 5.87], [6.936, 5.829, 13.936], [4.432, 2.27, 5.137], [9.328, 4.637, 15.802], [7.929, 3.869, 6.208], [3.418, 5.172, 10.088], [1.491, 0.285, 10.371], [6.676, 9.743, 7.821], [6.801, 7.912, 6.079], [5.627, 1.62, 7.498], [6.175, 0.134, 5.422], [2.426, 5.672, 13.1], [0.434, 5.36, 6.822], [0.163, 8.031, 6.129], [10.237, 8.533, 9.31], [0.504, 9.464, 10.414], [5.738, 3.996, 12.45], [3.387, 7.991, 13.195], [0.928, 6.899, 7.035], [2.892, 5.455, 8.612], [7.207, 5.324, 6.097], [4.511, 0.454, 11.039], [1.74, 4.308, 12.405], [2.474, 4.193, 10.97], [3.516, 6.609, 10.861], [10.437, 2.305, 19.238], [1.778, 0.031, 22.528], [10.522, 8.136, 24.538], [6.949, 6.277, 20.948], [7.035, 9.52, 17.514], [3.525, 1.447, 23.011], [3.751, 0.714, 17.449], [10.566, 1.131, 20.923], [7.026, 0.078, 24.482], [3.64, 10.0, 14.665], [10.523, 6.696, 23.014], [2.03, 8.884, 18.871], [8.671, 10.094, 16.322], [8.579, 4.942, 20.398], [5.274, 7.81, 22.724], [3.679, 9.148, 20.677], [1.881, 10.291, 20.427], [3.281, 3.431, 16.974], [5.274, 9.284, 24.112], [8.785, 5.282, 22.528], [3.524, 0.078, 24.484], [8.771, 7.808, 22.726], [3.253, 2.38, 19.019], [1.622, 1.052, 18.882], [3.553, 3.935, 20.367], [7.02, 8.136, 24.54], [5.274, 2.562, 22.72], [7.026, 5.327, 24.483], [5.275, 4.033, 24.111], [1.682, 4.951, 20.386], [4.709, 2.223, 15.145], [10.527, 5.327, 24.488], [3.525, 5.328, 24.486], [3.525, 8.138, 24.538], [8.786, 0.03, 22.528], [1.777, 5.28, 22.528], [10.527, 0.076, 24.486], [0.398, 7.718, 18.995], [2.018, 6.298, 18.732], [8.775, 2.559, 22.726], [3.606, 6.505, 20.876], [10.604, 9.105, 20.461], [8.792, 0.828, 19.025], [1.774, 7.809, 22.727], [7.106, 9.08, 20.828], [3.701, 7.743, 19.192], [3.523, 6.698, 23.013], [7.022, 6.698, 23.014], [1.775, 9.283, 24.113], [3.191, 8.206, 16.558], [10.456, 3.888, 20.713], [10.055, 1.948, 17.0], [5.279, 0.035, 22.527], [10.526, 2.886, 24.535], [8.775, 9.282, 24.113], [7.023, 2.888, 24.537], [1.777, 2.559, 22.724], [1.777, 4.032, 24.113], [8.798, 10.045, 20.531], [3.527, 2.887, 24.537], [6.99, 1.169, 20.929], [5.286, 5.175, 20.437], [7.024, 1.449, 23.012], [10.545, 6.431, 20.542], [6.201, 0.44, 18.658], [8.778, 4.032, 24.112], [5.512, 10.078, 20.447], [3.538, 1.196, 20.698], [7.145, 2.246, 19.189], [10.526, 1.446, 23.011], [5.276, 5.283, 22.526], [6.798, 3.819, 20.456], [6.976, 7.438, 12.775], [7.266, 2.289, 16.983], [6.005, -0.086, 16.086], [8.664, 8.5, 18.716], [10.611, 10.153, 13.885], [0.982, 1.318, 11.438], [9.632, 1.909, 14.526], [10.514, 8.431, 13.102], [0.849, 9.571, 16.688], [1.175, 7.545, 11.819], [3.281, 5.264, 17.154], [2.721, 10.01, 16.361], [5.408, 8.643, 18.706], [8.334, 4.02, 12.468], [7.192, 3.304, 14.611], [4.352, 5.87, 15.762], [2.716, 6.94, 14.929], [4.612, 5.878, 18.551], [2.816, 2.682, 15.131], [8.677, 2.988, 15.755], [8.77, 3.429, 18.954], [6.046, 6.777, 15.373], [10.252, 0.392, 15.855], [8.823, 7.95, 13.102], [1.736, 1.06, 15.432], [5.224, 2.708, 18.445], [8.088, 5.841, 18.681], [1.568, 3.586, 18.859], [5.428, 1.61, 16.638], [9.949, 6.991, 17.302], [0.709, 1.529, 13.273], [10.51, 6.117, 15.701], [7.253, 7.53, 16.758]]}, "run_times": ["melt and quench of 2 cells with the learned potential PET-MAD, 64 runs (177 atoms): 2,523 to 6,088 s each on 4 vCPUs (AMD EPYC, Intel Xeon).", "r²SCAN relaxation, 128 runs (177 atoms): 108 to 919 s each on 16 vCPUs (AMD EPYC, Intel Xeon).", "HSE06 single point, 4 runs (177 atoms): 481 to 632 s each on 16 vCPUs (AMD EPYC)."]}